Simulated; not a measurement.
{"fragment": "HCOOH", "formula": "CH2O2", "covered_by": "C2H5*, 5 in the cell, or 4.9 a nm²", "face": "Ru(0001)", "about": "Part of a network of reactions for the thermal atomic layer deposition of Ru on itself. The slab was cut from the crystal at rev-vdW-DF2's lattice (a = 2.711, c = 4.276 Å), and is 6.4 Å thick, with its lowest 50% of atoms held. In rev-vdW-DF2's tests of this slab with Cl, CO and an adatom, a finer k-mesh than the energies' moved an energy of adsorption by up to 0.01 eV (0.5%), a wider cell (where the site was the same) by 0.01 eV (0.6%), and more held layers by 0.07 eV (3.3%), where the percentages are of those energies' mean size.", "method": "Plane-wave PAW DFT in our DFT code. rev-vdW-DF2 made the structures and vibrations, from starts that learned potentials proposed, and r²SCAN+rVV10, optB88-vdW and RPBE are single points on those structures. optB88-vdW is close kin to rev-vdW-DF2, so their agreement shows little. RPBE has no dispersion, so it binds large fragments too weakly, to the slab and to each other. A star marks what is adsorbed. Energies are electronic, with no zero-point energy unless they say so. PET-MAD ran with D3 dispersion. The slab is Ru64, with its lowest 32 atoms held, in a cell of 1.02 nm² by 25 Å, with a dipole correction. Its k-mesh is 2×2 shifted for structures and 3×3 shifted for energies, which are extrapolated from a Gaussian smearing of 0.2 eV. Each energy had a search for lower electronic states. rev-vdW-DF2's also tested for a magnet, and the other methods have spin only where it found one. In a bond or a structure the slab's atoms are marked (s) and the layer's (l), and z is from the slab's highest atom under the layer alone. Atoms count as bonded within 1.22 times the sum of their covalent radii plus 0.1 Å, and hollows of different stacking aren't told apart. Wavenumbers are with the slab held still, so by the reduced mass the stretch of a bond to one of its atoms is too low, by up to about half where that atom is much the lighter. The layer is held still too, so the stretch of a heavy atom's bond to one of its light atoms can be several times too low. The layer's copies are spectators, and whatever the equation names is added to them. Every structure has that same count, which stay whole on the slab but are arranged anew, and its energy is taken against the layer alone, as its own search arranged it, which needn't be the lowest way. What is added can squeeze the spectators into the rest of a small cell, which can cost more than on a wide face at this coverage. Only a metal atom that is added, bare or in a complex, may bond to spectators, and not if one of its ligands is their like. Any other bond to one counts as another species, and so as another step. Whether such a layer would form, or last at a process's temperature, isn't tested here.", "the_layer_alone_in_rev-vdW-DF2": {"copies_by_their_bonds": {"C to 3 Ru; H to 1 Ru": 2, "C to 2 Ru": 1, "C to 3 Ru; H to 1 Ru (×2)": 1, "C to 1 Ru": 1}}, "known_errors": ["Against 9 binding energies of H, O and small molecules on Ru, Rh and Ir, derived from measurements, the mean absolute error was 0.33 eV (29% of the mean size) in rev-vdW-DF2, 0.49 (43%) in r²SCAN+rVV10, 0.33 (29%) in optB88-vdW and 0.29 (25%) in RPBE. In rev-vdW-DF2, all of them were too strong. RPBE's error is mostly that of NH₃ and two alkanes, which it binds too weakly or not at all. In rev-vdW-DF2, 7 differences between them of over 0.2 eV (0.61 on average) were 25% off, and 100% had the right sign. So rev-vdW-DF2 missed our pass mark (0.2 eV and 25%, with differences under 50% off and 85% right in sign). Trends between faces are barely tested. No measured case had a halogen, a precursor or a large ligand, or was on Mo or a compound.", "That check is of clean faces. Among spectators only two values were checked, water's binding among O on Ru and CO's barrier to burning among O on Rh (with 0.44 of a layer, against the measured 0.5), and the mean absolute error was 0.18 eV (20% of the mean size) in rev-vdW-DF2, 0.33 (37%) in r²SCAN+rVV10, 0.18 (21%) in optB88-vdW and 0.27 (30%) in RPBE. These are too few for a pass.", "A lower arrangement may exist. A fragment that is no step's reactant has seldom had such a start.", "Of 161 random states and tops on covered faces, a search twice as long from another seed found one lower by over 0.1 eV for 29 (18%), by 1.12 eV at most, and only a higher one for 25. It found one for 1 of the 2 that had none.", "In 14 random cases with no spin in the narrower cells, VASP's r²SCAN+rVV10 gave the saddles' heights over their two ends within 0.008 eV of this program's on average (1.0% of their mean size), and 0.04 eV at worst."], "search": "The learned potential PET-MAD relaxed 72 starts, and then 32 changes to the lowest. Some were set aside, as it broke up (6 starts). Another learned potential relaxed the lowest again. DFT relaxed 5 of the proposed structures.", "reaction": "HCOOH(g) → HCOOH*", "its_energy_eV": {"covered": {"rev-vdW-DF2": -0.69, "r²SCAN+rVV10": -0.89, "optB88-vdW": -0.73, "RPBE": 0.33, "range": "1.22 eV, 185% of their mean size (0.20 eV without RPBE)", "signs": "differ, but only by RPBE's"}, "clean": {"rev-vdW-DF2": -0.84, "r²SCAN+rVV10": -1.02, "optB88-vdW": -0.86, "RPBE": -0.19}}, "rise_from_the_clean_face_eV": {"rev-vdW-DF2": 0.15, "r²SCAN+rVV10": 0.13, "optB88-vdW": 0.13, "RPBE": 0.51, "range": "0.38 eV, 165% of their mean size (0.02 eV without RPBE)", "signs": "agree"}, "in_rev-vdW-DF2": {"bonded": "O to 1 Ru", "bonded_on_the_clean_face": "O to 1 Ru", "bonds_to_the_slab_Å": {"O1–Ru(s)": [2.22]}, "own_bonds_Å": {"O1–C2": 1.24, "C2–H3": 1.1, "C2–O4": 1.31, "O4–H5": 1.05}, "bader_charge_e": -0.14, "bader_charges_e": {"O1": -1.15, "C2": 1.55, "H3": 0.07, "O4": -1.11, "H5": 0.49}, "work_function_eV": {"the_layer_alone": 3.69, "with_it": 3.46}, "wavenumbers_cm-1": "86 96 125 157 219 281 659 718 942 1147 1273 1348 1580 2355 2965", "to_the_nearest_spectators_Å": ["H5–H(l) 2.26", "O1–H(l) 2.51", "O1–H(l) 2.68"], "structure_Å": "O1 0.00 0.00 2.21; C2 -0.60 -0.59 3.11; H3 -0.28 -0.48 4.16; O4 -1.64 -1.37 2.98; H5 -1.88 -1.45 1.97; Ru(s) -0.24 -0.08 0.00; H(l) -3.29 0.31 1.89; H(l) 2.42 0.54 1.81; H(l) 2.35 -1.15 2.79"}, "run_times": ["a search for a fragment's layers with the learned potential PET-MAD (141 atoms): 2,943 s on 16 vCPUs (AMD EPYC).", "anneals by molecular dynamics, and relaxations with a learned potential, and not DFT (99 atoms): 108 s on one shared H100.", "relaxations with a learned potential, and not DFT, 2 runs (99 to 104 atoms): 2 to 4 s each on one shared H100.", "rev-vdW-DF2 relaxation of a slab in our DFT code, 10 runs (99 to 104 atoms): 84 to 406 s each on 16 vCPUs (AMD EPYC, Intel Xeon).", "rev-vdW-DF2 single point on a slab in our DFT code, with a search for lower electronic states, 3 runs (99 to 104 atoms): 53 to 639 s each on 16 vCPUs (AMD EPYC, Intel Xeon).", "a search for a fragment's poses with the learned potential PET-MAD (69 atoms): 489 s on 16 vCPUs (AMD EPYC).", "a search for a fragment's poses among spectators with the learned potential PET-MAD (104 atoms): 415 s on 16 vCPUs (AMD EPYC).", "r²SCAN+rVV10 single point on a slab in our DFT code, with a search for lower electronic states, 2 runs (99 to 104 atoms): 129 to 148 s each on 16 vCPUs (AMD EPYC).", "optB88-vdW single point on a slab in our DFT code, with a search for lower electronic states, 2 runs (99 to 104 atoms): 46 to 78 s each on 16 vCPUs (AMD EPYC).", "RPBE single point on a slab in our DFT code, with a search for lower electronic states, 2 runs (99 to 104 atoms): 39 to 378 s each on 16 vCPUs (AMD EPYC, Intel Xeon).", "rev-vdW-DF2 force constants of an adsorbate by finite differences in our DFT code (104 atoms): 878 s on 16 vCPUs (AMD EPYC)."]}